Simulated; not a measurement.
{"title": "Infrared bands before and after a step. H₂O(g) → OH* + H*, at an adatom and the nearest rest atom (bare Ga and bare Ga) on GaN(0001)-2×2 with Ga adatoms", "sort": "dissociative adsorption", "process": "epitaxy on GaN from the vapour, or its doping, pretreatment or contamination", "equation": "H₂O(g) → OH* + H*", "surface": "GaN(0001)-2×2 with Ga adatoms: the face that ends in Ga, with one adatom over a second-layer atom (the T4 site) and one rest atom in each 2×2 unit. It is clean. The site is an adatom and the nearest rest atom (Ga and Ga), which are bare. In the equation, * marks a group on the surface.", "molecules": ["water"], "series": [{"series": "dissociative adsorption, as the reaction changes (crystal: GaN; face: (0001)-2×2 with metal adatoms; cover of the other sites: none; at an adatom and the nearest rest atom (bare Ga and bare Ga))", "what_changes": "the reaction", "here": "H₂O(g) → OH* + H*"}, {"series": "dissociative adsorption, as the crystal changes (reaction: H₂O(g) → OH* + H*; face: (0001)-2×2 with metal adatoms; cover of the other sites: none; site: an adatom and the nearest rest atom)", "what_changes": "the crystal", "here": "GaN, at an adatom and the nearest rest atom (bare Ga and bare Ga)"}, {"series": "dissociative adsorption, as the face changes (reaction: H₂O(g) → OH* + H*; crystal: GaN; cover of the other sites: none)", "what_changes": "the face", "here": "(0001)-2×2 with metal adatoms, at an adatom and the nearest rest atom (bare Ga and bare Ga)"}], "method": {"structures": "The slab has 8 atomic layers, and was built at the bulk's r²SCAN+rVV10 lattice constants. Its lowest two layers are held, as is the underside's ending of H on three dangling bonds in four and BF₃ on the fourth. The top's reconstruction and cover were chosen, and weren't tested against others. A learned potential (or in a few steps a rule) proposed the step's product, and r²SCAN+rVV10 in our DFT code relaxed it and the surface before the step. Lower forms may exist. The periodic cell is 11.01 by 11.01 Å at 120°, with about 10 Å of vacuum along z. For this record each method relaxed all but the 45 held atoms again, in that same cell, by our quasi-Newton optimiser on VASP's forces, to 0.015 eV/Å unless a doubt says otherwise.", "dft": "Plane-wave PAW DFT in VASP 6.6.1, with a cutoff of 520 eV, a 2×2 mesh of k-points shifted from Γ by 0.5 and 0.5 of a step, Gaussian smearing of 0.02 eV, a dipole correction, and no spin unless a note says so. A value is r²SCAN+rVV10's unless it names another method.", "vibrations": "Each method's force constants are from central differences of its forces, at ±0.03 Å, or ±0.015 Å for an H on C, N, O, F or another H. Only the atoms whose positions are listed move: the added and the reacting groups, some other groups whose bond to H the step stretches, shortens or turns, and some of the atoms that hold them. The others are held in place, and atoms that a translation of the slab relates share their constants.", "bands": "A band gathers nearby modes with one assignment, and gives their summed intensity and their mean wavenumber, weighted by the intensities of r²SCAN+rVV10's modes. Another method's modes, and those with every moving H replaced by D, are matched by overlap, and left out where that is poor. Modes under 300 cm⁻¹ aren't given, nor the slab's own, nor most that are dark because like groups move out of phase. A band's coupling is the kinetic energy that the held neighbours would have as free masses, as a share of its own. It's stated from 4%, where the band is less sure, and the band is left out from 8%, or from 30% for a ligand's own motion. Some that are given still lie among the slab's own phonons, and would mix with them.", "assignments": "Our code makes the assignments, by each bond's share of the potential energy and the bends' kinetic energies. Shares are rough for bends, and for bonds in a ring or a bridge, so a name with a share under half is unsure too. “On” lists a group's bonded neighbours, and a dash says nothing of a bond's order. Symmetric and antisymmetric compare a bridge's bonds to like atoms, and otherwise the like bonds of the atom that is named first. A force constant is the Cartesian one between the bond's two atoms, along the bond, and not a valence one.", "intensities": "An intensity is the usual double-harmonic one, per mole of cells, for only the named directions of the field. The normal one is from the slope of the whole cell's dipole, so it includes the slab's screening, and is that for a field in the vacuum. That slope is found from the forces in fields of ±0.1 V/Å. The in-plane one sums both directions, from PBEsol's Born charges by perturbation theory, with no dipole correction. These are rough on so few k-points, and what their sum misses zero by is taken off the slab's own heavy atoms.", "anharmonicity": "“With anharmonicity” is an estimate for stretches of H, which takes each bond as a Morse oscillator whose exponent is from DFT's forces at ±0.06 Å, with one exponent for all of a carbon's H. It's rough for hydrogen-bonded groups."}, "known_errors": ["Against 31 measured bands of groups on semiconductors, r²SCAN+rVV10's wavenumbers (with anharmonicity for stretches of H, and otherwise harmonic) are a median 0.6% off, or 12 cm⁻¹, with 12 too high. 30 are within 6%, and the worst is 7% off. Of 23 differences of 20 cm⁻¹ or more between like bands, 23 have the right sign, and their median error is 30%. That passed our marks, which were a median of 2.5%, nine in ten within 6%, four signs in five, and differences to 50%.", "Intensities weren't checked on surfaces. In 21 measured bands of 8 small gases, r²SCAN+rVV10's are a median 18% off, and lie between 0.7 and 1.6 times the measured ones, which are themselves unsure by 10 to 20%.", "On 10 structures, letting one more shell of atoms move moved the bands above 1200 cm⁻¹ by a median of under 0.1% (at most 0.9%), and moved or split the lower ones by a median 0.7% (at most 7.4%). The former's intensities of over 10 km/mol changed by a median of under 1% (at most 87%).", "On 10 structures, a cutoff of 800 eV with finer grids (or on a metal a finer k-mesh and semicore shells) moved the bands above 1200 cm⁻¹ by a median 0.4% (at most 0.9%), and moved or split the lower ones by a median 0.2% (at most 2.1%). The former's intensities of over 10 km/mol changed by a median 3% (at most 25%).", "Wavenumbers are unscaled, and are for this one structure at rest, with its periodic images moving in phase. Overtones, Fermi resonances, line widths, temperature, other conformers and sites, and coupling to groups that are held are all left out."], "after_the_step": {"moving_atoms": "GaH₂O", "modes_given": "6 of 12", "bands": [{"assignment": "O–H stretch of OH on Ga", "at": "O121", "modes": 1, "harmonic_per_cm": {"r²SCAN+rVV10": 3762, "rev-vdW-DF2": 3627, "PBEsol": 3626}, "with_anharmonicity_per_cm": 3570, "harmonic_with_D_per_cm": 2738, "normal_intensity_km_per_mol": {"r²SCAN+rVV10": 0.7, "rev-vdW-DF2": 0.3, "PBEsol": 0.1}, "in_plane_intensity_km_per_mol": {"PBEsol": 130}, "bond_Å": {"r²SCAN+rVV10": 0.964, "rev-vdW-DF2": 0.975, "PBEsol": 0.976}, "force_constant_eV_per_Å2": 48.6}, {"assignment": "antisymmetric stretch of H on two Ga", "at": "H122", "share_percent": 51, "mixed_with": "symmetric stretch of H on two Ga (49%)", "modes": 1, "harmonic_per_cm": {"r²SCAN+rVV10": 1372, "rev-vdW-DF2": 1365, "PBEsol": 1344}, "harmonic_with_D_per_cm": 971, "normal_intensity_km_per_mol": {"r²SCAN+rVV10": 11, "rev-vdW-DF2": 11, "PBEsol": 9.7}, "in_plane_intensity_km_per_mol": {"PBEsol": 600}}, {"assignment": "symmetric stretch of H on two Ga", "at": "H122", "share_percent": 51, "mixed_with": "antisymmetric stretch of H on two Ga (49%)", "modes": 1, "harmonic_per_cm": {"r²SCAN+rVV10": 1053, "rev-vdW-DF2": 944, "PBEsol": 1023}, "harmonic_with_D_per_cm": 745, "normal_intensity_km_per_mol": {"r²SCAN+rVV10": 0.9, "rev-vdW-DF2": 1.2, "PBEsol": 1.0}, "in_plane_intensity_km_per_mol": {"PBEsol": 1200}}, {"assignment": "bend of OH on Ga", "at": "O121", "modes": 1, "harmonic_per_cm": {"r²SCAN+rVV10": 837, "rev-vdW-DF2": 830, "PBEsol": 840}, "harmonic_with_D_per_cm": 599, "normal_intensity_km_per_mol": {"r²SCAN+rVV10": 26, "rev-vdW-DF2": 24, "PBEsol": 25}, "in_plane_intensity_km_per_mol": {"PBEsol": 280}}, {"assignment": "Ga–O stretch of OH on Ga", "at": "O121", "modes": 1, "harmonic_per_cm": {"r²SCAN+rVV10": 635, "rev-vdW-DF2": 599, "PBEsol": 617}, "harmonic_with_D_per_cm": 648, "normal_intensity_km_per_mol": {"r²SCAN+rVV10": 9.1, "rev-vdW-DF2": 8.1, "PBEsol": 8.5}, "in_plane_intensity_km_per_mol": {"PBEsol": 0.2}, "bond_Å": {"r²SCAN+rVV10": 1.819, "rev-vdW-DF2": 1.835, "PBEsol": 1.818}, "force_constant_eV_per_Å2": 17.2}, {"assignment": "wag of H on two Ga", "at": "H122", "modes": 1, "harmonic_per_cm": {"r²SCAN+rVV10": 603, "rev-vdW-DF2": 581, "PBEsol": 560}, "harmonic_with_D_per_cm": 427, "normal_intensity_km_per_mol": {"r²SCAN+rVV10": 0.0, "rev-vdW-DF2": 0.0, "PBEsol": 0.0}, "in_plane_intensity_km_per_mol": {"PBEsol": 110}}], "agreement": "rev-vdW-DF2's wavenumbers lie a mean 4.1% below r²SCAN+rVV10's, and it agrees on the order of 1 of 1 pair of bands 20 to 200 cm⁻¹ apart. PBEsol's wavenumbers lie a mean 3.0% below r²SCAN+rVV10's, and it agrees on the order of 1 of 1 pair of bands 20 to 200 cm⁻¹ apart.", "positions_Å": "Ga3 0.90 1.58 15.24; O121 1.12 1.52 17.05; H122 3.88 2.86 16.79; H123 0.60 2.21 17.48"}, "difference_spectrum": {"about": "r²SCAN+rVV10's harmonic spectrum of the moving groups alone, after the step less before, for a field along the normal, with Gaussian lines 20 cm⁻¹ wide at half height. These are its largest peaks above 950 cm⁻¹ that come from the bands given, each as the km/mol of one line of the same height. A band that only shifts makes a loss beside a gain, though one of the two can be too low or too weak to be listed. Gases aren't included. Nor are any groups that were held, whose intensities can change by as much or more, as an adsorbate screens or turns them.", "peaks": [{"per_cm": 1372, "gain": 11, "mostly": "antisymmetric stretch of H on two Ga"}]}, "notes": ["No bands were calculated before the step, where the reacting site has only bare atoms."], "run_times": ["r²SCAN+rVV10 relaxation in VASP, after a rough warm-up in PBEsol (123 atoms): 3,468 s on 32 vCPUs (Intel Xeon).", "r²SCAN+rVV10 force constants and dipole derivatives by finite differences in VASP, after a rough warm-up in PBEsol, 2 runs (123 atoms): 6,436 to 10,445 s each on 32 vCPUs (AMD EPYC).", "r²SCAN+rVV10 forces in two fields along the normal in VASP, after a rough warm-up in PBEsol (123 atoms): 2,713 s on 32 vCPUs (AMD EPYC).", "rev-vdW-DF2 relaxation in VASP, after a rough warm-up in PBEsol (123 atoms): 1,519 s on 32 vCPUs (AMD EPYC).", "rev-vdW-DF2 force constants and dipole derivatives by finite differences in VASP, after a rough warm-up in PBEsol (123 atoms): 7,454 s on 32 vCPUs (AMD EPYC).", "rev-vdW-DF2 forces in two fields along the normal in VASP, after a rough warm-up in PBEsol (123 atoms): 1,430 s on 32 vCPUs (AMD EPYC).", "PBEsol relaxation in VASP, after a rough warm-up in PBEsol (123 atoms): 744 s on 32 vCPUs (AMD EPYC).", "PBEsol force constants and dipole derivatives by finite differences in VASP, after a rough warm-up in PBEsol (123 atoms): 3,973 s on 32 vCPUs (AMD EPYC).", "PBEsol Born charges by perturbation theory in VASP, after a rough warm-up in PBEsol (123 atoms): 5,818 s on 32 vCPUs (Intel Xeon).", "PBEsol forces in two fields along the normal in VASP, after a rough warm-up in PBEsol (123 atoms): 1,005 s on 32 vCPUs (AMD EPYC)."]}